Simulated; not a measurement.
{"formula": "Cs2TlPaF8", "space_group": "I-4m2", "property": "orbital make-up of the electronic states", "method": {"name": "r²SCAN, with Löwdin's projections of the states", "program": "our DFT code", "known_error": "In our tests on 61 crystals, our DFT code and VASP agreed within 0.05 eV on a centre and 1 point on a share nine times in ten, but another choice of orbitals often changes a share by 10 to 60% of itself, and typically moves a centre by 0.1 eV, or by 0.3 for an early metal's d and 0.7 for a metal's p."}, "notes": ["Our DFT code projects the states on free atoms' orbitals, made orthogonal by Löwdin's method, and our own script averages over energy, so counts and shares are approximate.", "A shell's centre is the mean energy of the middle 80% of its filled states, over all its element's atoms, and its marks are the means around their 10% and 90% points. Its count includes its share of the bonds, so a formally empty shell has one too.", "What a shell has below the lowest energy that is counted, as in the 2s bands of N, O and F, is left out, so its count can be short.", "Energies are from the valence-band top, and states are counted down to −12 eV, or −17 for Cs 5p and Tl 6s. A shell may have gaps between its marks, so its centre is a mean and needn't be a level. Weight in a distant band can pull a mark far out, and the centre too.", "In reality the 5f states of Pa are much changed by spin–orbit coupling and by correlation, which are left out, so their figures are only a rough guide.", "The shares of the highest filled and the lowest empty state are means over any states that are degenerate with them. Those within 0.3 eV can differ, since a flatter band nearby can outweigh that state.", "The rest of the states lies in shells that aren't named, such as most elements' outer s, or in no orbital, as between the atoms. Most metals' empty p shells aren't projected on, so their neighbours' counts and shares take in part of that weight.", "The empty d shell of Cs isn't projected on, so the other atoms' shares take in part of that weight.", "The d shell of Pa is wide enough to take in part of the neighbours' states, so its weight in the filled states can be too high.", "These states are calculated without spin–orbit coupling, which would split Cs 5p and Tl 6p.", "The remaining notes are on the crystal's structure and ground state.", "Few compounds of Pa have been made, so a missing competing phase is likelier than usual.", "Where empty 5f levels set the gap, that in r²SCAN can be far narrower than a hybrid functional's, and we haven't tested it against measurement.", "With spin–orbit coupling a gap in r²SCAN is usually too narrow, so it needn't be nearer the real one than the gap without."], "values": {"filled_shells": {"Cs 5p": {"electrons_per_atom": 5.9, "centre_eV": -4.94, "lower_mark_eV": -5.3, "upper_mark_eV": -3.1}, "Tl 6s": {"electrons_per_atom": 1.9, "centre_eV": -1.43, "lower_mark_eV": -3.6, "upper_mark_eV": -0.1}, "Tl 6p": {"electrons_per_atom": 0.3, "centre_eV": -2.53, "lower_mark_eV": -4.7, "upper_mark_eV": -1.4}, "Pa 6d": {"electrons_per_atom": 1.3, "centre_eV": -3.18, "lower_mark_eV": -4.0, "upper_mark_eV": -2.7}, "Pa 5f": {"electrons_per_atom": 1.3, "centre_eV": -2.08, "lower_mark_eV": -2.9, "upper_mark_eV": -1.1}, "F 2p": {"electrons_per_atom": 5.5, "centre_eV": -1.93, "lower_mark_eV": -3.4, "upper_mark_eV": -0.9}}, "shares_within_0.3_eV_of_the_valence_band_top_percent": {"Tl 6s": 52, "F 2p": 42, "Pa 5f": 3, "Pa 6d": 1, "the rest": 3}, "shares_within_0.3_eV_of_the_conduction_band_bottom_percent": {"Pa 5f": 90, "F 2p": 8, "the rest": 2}, "shares_of_the_highest_filled_state_percent": {"Tl 6s": 50, "F 2p": 46, "Pa 5f": 3, "Pa 6d": 1, "the rest": 1}, "shares_of_the_lowest_empty_state_percent": {"Pa 5f": 90, "F 2p": 6, "Tl 6p": 3, "the rest": 1}}, "structure": {"cell": {"a": 6.455, "c": 12.258}, "sites": [["Cs", "2a", 0, 0, 0], ["Cs", "2c", 0, 0.5, 0.25], ["Tl", "2b", 0, 0, 0.5], ["Pa", "2d", 0, 0.5, 0.75], ["F", "16j", 0.1954, 0.2989, 0.6455]], "relaxed_in": "r²SCAN", "starting_structure": "a calculated one from the Alexandria database"}, "ground_state": {"method": "r²SCAN", "program": "our DFT code", "energy_above_hull_meV_per_atom": 19, "magnetic_order": "none"}, "notes_on_the_results": {"notes": ["The highest energy at which Cs 5p holds most of the states is −4.78 eV, and the next band begins 1.00 eV above that."]}, "run_times": {"this_property": ["Our DFT code, r²SCAN single point with density of states (12 atoms, 5×5×5 k-mesh, 10×10×10 k-mesh for the density of states): 20 s on 16 vCPUs (Intel Xeon)."]}}